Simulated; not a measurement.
{"formula": "GeNb2O6", "space_group": "Cc", "property": "point defect", "of": {"defect": "Cl on O's site", "site": ["O", "4a", 0.0599, 0.077, 0.2946]}, "method": {"name": "HSE06 supercell at one k-point, with the atoms held where r²SCAN left them after a search in PBEsol, and corrected for its size", "program": "VASP 6.6.1, with our DFT code for the band gap and the permittivities, and pydefect 0.10.1 for the correction"}, "notes": ["Only the nearest neighbours are listed, so longer bonds may be left out.", "In such a compound of Nb, HSE06's gap may be too wide as well as too narrow, and the levels' depths err with it.", "The remaining notes are on the crystal's structure and ground state.", "The gap in r²SCAN is typically 20 to 30% too narrow, by our tests."], "caution": "Some of these results are doubtful; see the notes after them.", "values": {"host_band_gap_eV": 2.69, "stable_charges": [1, 0], "further_charges_may_be_stable": true, "transition_levels": [{"charges": "+1/0", "above_valence_band_eV": 2.23, "below_conduction_band_eV": 0.46}]}, "structure": {"cell": {"a": 16.862, "b": 4.876, "c": 5.574, "beta": 89.99}, "sites": [["Ge", "4a", 0, 0.1895, 0], ["Nb", "4a", 0.1627, 0.2457, 0.3805], ["Nb", "4a", 0.3255, 0.2567, 0.0232], ["O", "4a", 0.0599, 0.077, 0.2946], ["O", "4a", 0.1321, 0.4588, 0.6309], ["O", "4a", 0.2083, 0.0612, 0.0457], ["O", "4a", 0.2713, 0.4371, 0.3423], ["O", "4a", 0.3483, 0.0415, 0.7598], ["O", "4a", 0.4213, 0.4253, 0.0756]], "relaxed_in": "r²SCAN", "starting_structure": "a guess, made by putting other elements into another crystal's structure, and relaxing or resizing it with learned potentials"}, "ground_state": {"method": "r²SCAN", "program": "our DFT code", "energy_above_hull_meV_per_atom": 17, "magnetic_order": "none"}, "notes_on_the_results": {"notes": ["Charges from +1 to −1 were calculated, in a supercell of 72 atoms whose images lie 10.4 Å apart. There, at one mean-value k-point, away from Γ, VASP relaxed twelve defect structures with PBEsol, and then, with r²SCAN, the best at each charge that the defect held. A relaxation stops, often at its first step in the second functional, once it is predicted to gain under 4 meV more in the first or 8 meV in the second, and that gain is counted. One that runs out of steps may have up to 50 meV left. The size correction (after Kumagai and Oba) uses a static permittivity of 20 to 47 by axis. Of three sites it is on the one that is lowest at a charge of +1, by 0.40 and 0.90 eV in PBEsol. Its other charges were started only there, and on another site its levels may differ. Of the six sites that O has, only three were calculated.", "VASP then ran HSE06 on two of the defect's structures and on the perfect cell, with the atoms held. Those are the states that were stable in r²SCAN or might become so, and the hybrid hasn't tested any other charge. The valence-band top is the perfect cell's highest level, moved by r²SCAN's step from its k-point to the true top, and the gap of 2.7 eV is HSE06's by our DFT code.", "As the Fermi level rises through the gap, the defect's charge goes from +1 to 0. (+1/0) lies 2.23 eV above the valence-band top and 0.46 eV below the conduction-band bottom. No negative state was found to be stable in the gap (but no starting structure put a second electron into the first one's distortion).", "Counting from the valence-band top, the study from r²SCAN's energies, in the same gap, has (+1/0) at 2.26 eV. That study's energy at a charge of 0 isn't plain r²SCAN's, whose self-interaction tends to spread a carrier. The trapped electron's energy is taken from its orbital, as calculated in the same structure without that carrier.", "At a charge of +1, it has 1 Nb at 2.40 Å, 2 Ge at 2.54 to 2.62 Å and 3 O at 2.69 to 2.92 Å, where O had 1 Nb at 1.98 Å, 2 Ge at 2.00 Å and 3 O at 2.73 to 2.81 Å, and 2 Ge atoms have moved 0.6 to 0.7 Å away from the defect's site. At a charge of 0, with one unpaired electron and 65% of the atoms' spin on one Nb, it has 1 Nb at 2.39 Å, 2 Ge at 2.50 to 2.66 Å and 2 O at 2.67 to 2.83 Å, where O had 1 Nb at 1.98 Å, 2 Ge at 2.00 Å and 2 O at 2.74 to 2.81 Å, and lies 0.3 Å off the site, and 2 Ge atoms have moved 0.7 Å away from the defect's site.", "With self-interaction taken out, the study in r²SCAN traps an electron 0.43 eV from the conduction-band bottom, at a charge of 0. Methods can differ by half an eV or more on such a carrier, even on one structure.", "At a charge of −1 the extra electrons spread widely from each of the search's usual starting structures that settled in PBEsol, whose conduction band lies too low. So four distorted starting structures were relaxed again at a k-point where that band lies 0.09 eV higher. None gave a settled structure with those electrons localised in the gap. A DX centre isn't ruled out."], "on_the_method": {"known_error": "Twenty donors' levels were 0.13 eV from measured ones on average, but the eight deeper than 0.1 eV were 0.3 off and the worst 1.2."}}, "run_times": {"this_property": ["Our DFT code, r²SCAN single point (18 atoms, 36 k-points): 14 s on 4 vCPUs (Intel Xeon).", "Our DFT code, HSE06 single point with band energies (18 atoms, 36 k-points, bands at 2 k-points): 46 s on 16 vCPUs (AMD EPYC).", "Our DFT code, r²SCAN single point with band energies (18 atoms, 100 k-points, bands at 4 k-points): 39 s on 4 vCPUs (Intel Xeon).", "Our DFT code, r²SCAN DFPT Γ-point phonons, permittivity and Born charges with their ground state (18 atoms, 72 k-points, further k-points of its own for the field's response): 89 s on 16 vCPUs (AMD EPYC).", "pydefect, finite-size charge corrections, 15 runs: 1 to 3 s each on 4 vCPUs (AMD EPYC), summing to 30 s.", "Its runs, timed or not, include those on the perfect crystal, and the semilocal search for the defect's structures."]}}